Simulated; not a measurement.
{"formula": "Cs2LiVS4", "space_group": "Fddd", "property": "refractive index and optical absorption", "method": {"name": "r²SCAN+rVV10 by independent particles, moved to HSE06's gap, without excitons, local fields, phonons or spin–orbit coupling", "program": "dft", "known_error": "In our tests on 54 crystals with direct gaps over 1.2 eV, it missed the refractive index measured below the gap by 3% on average, while Abbe numbers were about a quarter too high, and absorption near the edge was often only half the measured."}, "notes": ["The onsets share the error of HSE06's gap. We have no test on such crystals, and in our tests on other compounds of early transition metals HSE06 was usually wider than the measured gap, mostly an edge of absorption, by 0.4 to 1.0 eV.", "The remaining notes are on the crystal's structure and ground state.", "A crystal with this formula and space group has been made, but this one began from another, predicted structure, and needn't have the same arrangement of atoms.", "The gap in r²SCAN+rVV10 is typically 20 to 30% too narrow, by our tests."], "values": {"refractive_index_at_long_wavelengths": 2.13, "electronic_permittivity": 4.53, "refractive_index_at_589_nm": 2.32, "refractive_index_at_589_nm_by_polarisation": {"along a": 2.39, "along b": 2.3, "along c": 2.26}, "birefringence_at_long_wavelengths": 0.069, "birefringence_at_589_nm": 0.124, "abbe_number": null, "onset_of_direct_absorption_at_1_per_μm_eV": 2.63, "onset_above_band_gap_eV": 0.09, "onset_of_direct_absorption_at_10_per_μm_eV": 2.92, "direct_absorption_at_589_nm_per_μm": 0, "efficiency_of_an_ideal_solar_cell_0.5_μm_thick_by_direct_absorption_percent": 9.5}, "structure": {"origin_choice": 2, "cell": {"a": 5.76, "b": 13.563, "c": 24.167}, "sites": [["Cs", "16g", 0.125, 0.125, 0.3005], ["Li", "8a", 0.125, 0.125, 0.125], ["V", "8b", 0.125, 0.125, 0.625], ["S", "32h", 0.0949, 0.2836, 0.8247]], "relaxed_in": "r²SCAN+rVV10", "starting_structure": "a calculated one from the Alexandria database"}, "ground_state": {"method": "r²SCAN+rVV10", "program": "dft", "energy_above_hull_meV_per_atom": 19, "magnetic_order": "none"}, "notes_on_the_results": {"notes": ["Every transition is moved up by 0.77 eV, which makes the least direct gap 2.54 eV, as in HSE06. That is also its band gap.", "The transition across r²SCAN+rVV10's least direct gap, at Γ, is forbidden or nearly so: its Kane energy 2|p|²/m is under 0.01 eV. The first transition at that point whose mean Kane energy is 1 eV or more lies 2.11 eV higher.", "Some polarisation reaches 1 per μm at 2.61 eV, and at 2.96 eV all of them do, a spread of 0.35 eV. By axis, it is first reached at 2.61 eV along a, 2.84 eV along b and 2.96 eV along c.", "Up to 10 eV, the mean ε₂, smoothed by 0.1 eV, has 6 peaks, of which the lowest in energy and the most prominent are 4.4 at 3.3 eV, 4.7 at 4.1 eV, 5.3 at 5.7 eV and 4.7 at 6.4 eV.", "The mean index rises by 0.2517 from 656 to 486 nm, for an Abbe number of 5.2, which doesn't count, since the crystal absorbs at or near those wavelengths.", "Sunlight (AM1.5G) offers 5.7 mA/cm² above the band gap of 2.54 eV, of which a film 500 nm thick on a mirror, with no reflection at its front, absorbs 4.6. With only the radiative loss of a perfect absorber with that gap, a film's efficiency would be 9.5%.", "The remaining notes are on the crystal's structure and ground state.", "The crystal lies 19 meV per atom above another structure of this formula, a measured one (COD 1535637) in space group Fddd too but with its atoms arranged differently."]}, "run_times": {"this_property": ["HSE06 single point with band energies (16 atoms, 30 k-points, bands at 5 k-points): 27 s on 32 vCPUs (Intel Xeon).", "r²SCAN+rVV10 single point with independent-particle optics (16 atoms, 40 k-points, 151 bands, k·p interpolation between the k-points): 1.8 min on 4 vCPUs (Intel Xeon).", "r²SCAN+rVV10 single point with independent-particle optics (16 atoms, 40 k-points, 1 k-point for the optics, 40 empty bands): 65 s on 4 vCPUs (Intel Xeon).", "Together these used 26 vCPU-minutes."]}}